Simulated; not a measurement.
{"formula": "Ca3Hg", "space_group": "Pnma", "property": "relaxed structure and formation energy", "method": {"name": "r²SCAN", "program": "our DFT code", "known_error": "On alloys and other crystals with few anions or none in our tests, it missed measured formation enthalpies by 0.05 eV per atom and volumes by 1.5% on average. Its competing phases and elements may have used one too. Put on one zero, their energies agreed within 0.13 meV per atom in nine of ten, but about one magnetic run in fifty ended in another state."}, "notes": ["A learned potential took the relaxation's first steps, and DFT finished it. No distortion of lower symmetry was looked for, except any that an order of spins or orbitals brings, so the crystal may be unstable against one.", "The hull is built from a list of measured and predicted phases of these elements, in the same method. Most of those were relaxed by a learned potential and then loosely by DFT, which in a few left the potential's cell as it was.", "The states at the Fermi level are averaged over about 0.1 eV.", "A label such as Ca1 counts that element's sites, in the structure's order.", "The formation energy is relative to fcc Ca and solid Hg.", "r²SCAN can give a metal moments that are too large, or that the real one lacks, and can choose the wrong order."], "caution": "Some of these results are doubtful; see the notes after them.", "structure": {"cell": {"a": 8.362, "b": 9.875, "c": 6.802}, "sites": [["Ca", "4c", 0.0328, 0.25, 0.1274], ["Ca", "8d", 0.1729, 0.0616, 0.6514], ["Hg", "4c", 0.3764, 0.25, 0.9473]], "relaxed_in": "r²SCAN", "before_relaxation": {"source": "a calculated one from the Materials Project", "space_group": "Pnma", "cell": {"a": 7.971, "b": 10.292, "c": 6.948}, "sites": [["Ca", "4c", 0.0296, 0.25, 0.1361], ["Ca", "8d", 0.1794, 0.0597, 0.6617], ["Hg", "4c", 0.3814, 0.25, 0.9439]]}}, "values": {"formation_energy_eV_per_atom": -0.347, "energy_above_hull_meV_per_atom": 0, "cohesive_energy_eV_per_atom": 2.03, "band_gap_eV": 0.0, "states_at_fermi_level_per_eV_per_atom": 0.48, "unenhanced_sommerfeld_coefficient_mJ_per_K2_per_mol_of_atoms": 1.13, "density_g_per_cm3": 3.79, "volume_Å3_per_atom": 35.1, "magnetic_order": "ferromagnetic", "kind_of_order_is_decided_in_this_method": false, "net_moment_μB_per_formula_unit": 0.04, "formation_energy_with_spin_orbit_eV_per_atom": -0.384, "band_gap_with_spin_orbit_eV": 0.0, "states_at_fermi_level_with_spin_orbit_per_eV_per_atom": 0.9, "dimensions_of_bonding": 3, "is_polar": false, "nearest_neighbours_Å": {"Ca–Hg": 3.12}, "neighbours": {"Ca1": "2 Hg at 3.12 and 3.17 Å (137° apart) and 8 Ca at 3.83 to 4.01 Å", "Ca2": "3 Hg (1 at 3.17, 1 at 3.23 and 1 at 3.40 Å) and 8 Ca at 3.72 to 4.01 Å", "Hg": "8 Ca at 3.12 to 3.40 Å"}, "lowest_mixture_of_other_formulas": [{"formula": "Ca2Hg", "space_group": "Pnma", "share_of_atoms": 0.75, "formation_energy_eV_per_atom": -0.449, "structure_is_from": "the Materials Project"}, {"formula": "Ca", "share_of_atoms": 0.25}], "energy_above_that_mixture_meV_per_atom": -11}, "measured": ["Measured: formation enthalpy -118 kJ/mol (298 K, Knudsen effusion mass spectrometry)."], "notes_on_the_results": {"notes": ["The values with spin–orbit coupling rest on a further run, with no atom moved and the spins started along c. All the others leave it out. In our tests on six compounds, our DFT code and VASP differed by 0.01 eV per atom on average in the coupling's effect on the formation energy. The coupling's change in the states at the Fermi level is so large that it may come from a sharp peak in the density of states, and is then unreliable.", "Only estimates put some other structures of this formula higher, so one may still be lower. They rest partly on a stored DFT result in our DFT code's r²SCAN, and partly on structures that a learned potential relaxed, and DFT didn't.", "The magnetic order is undecided, since no order with opposed spins was tried."]}, "run_times": {"relaxation_and_ground_state": ["Our DFT code, r²SCAN single point, 4 runs (16 atoms): from 23 s (72 k-points, light settings) to 5.0 min (72 k-points, spin-polarised, light settings) on 4 vCPUs, summing to 9.6 min.", "Our DFT code, r²SCAN relaxation, 2 runs (16 atoms, spin-polarised): 5 s (180 k-points, 2 steps) and 6 s (72 k-points, 7 steps) on one H100 GPU.", "Our DFT code, r²SCAN relaxation (16 atoms, 72 k-points, 7 steps): 2.7 min on 4 vCPUs (AMD EPYC 7R43).", "Our DFT code, r²SCAN relaxation (16 atoms, 160 k-points, 2 steps): 12 s on 16 vCPUs (AMD EPYC).", "Our DFT code, r²SCAN single point with band energies (16 atoms, 180 k-points, bands at 95 k-points, spin-polarised): 6 s on one H100 GPU.", "Our DFT code, r²SCAN single point with density of states (16 atoms, 54 k-points, 432-point k-mesh for the density of states, spin-polarised): 87 s on 16 vCPUs (Intel Xeon).", "Our DFT code, r²SCAN+SOC single point with density of states (16 atoms, 54 k-points, 432-point k-mesh for the density of states): 42 s on one H100 GPU.", "Together these used 75 vCPU-minutes and 60 s of an H100."]}}